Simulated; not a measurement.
{"material": "amorphous SiO₂/largely crystalline HfO₂ with an oxide layer of Sr", "family": "dipole layers between amorphous silica and largely crystalline hafnia", "design": {"dopant": "Sr", "codopant": null, "share": 50}, "added_cations_1e14_per_cm2": {"Sr": 7.26}, "method": "Learned potentials made this structure. NEP89 quenched the two films, and PET-MAD relaxed them, and then, with every mass set to 25 u, melted the middle of the stack at 5000 K, held it at 3200 K for 4.5 ps, cooled it to 1400 K in 9 ps and then to 100 K, and relaxed it. r²SCAN at 500 eV (PAW, Γ point, dipole correction) then relaxed it for up to 12 steps, towards 0.12 eV/Å. Atoms tagged 0 stayed where the potentials put them, and those tagged 2 moved as one body. The undoped stacks' and crystalline oxides' values were calculated beforehand in the DFT code, with the same PAW files. A threshold shift is the vacuum step of a blank, which is the same stack with a layer of HfO₂, less this stack's.", "check_against_measurements": "This method missed its check: for six elements, differences between mean shifts were 0.32 V off, where 0.25 was allowed and predicting no change gives 0.44. That supports a large change's direction, and not its size. The other quantities are unchecked. Measured with Sr alone, in other stacks: the most negative of five caps of unknown dose (Kirsch et al., Applied Physics Letters, 2008), whose shifts were 0.25 to 0.6 V in size (Sivasubramani et al., VLSI Symposium 2007).", "limits": "There is no silicon channel, gate metal or fixed charge, and the layer was put at the interface by hand. The potentials have no explicit long-range electrostatics. PET-MAD's energies favour large dipoles more than r²SCAN's do, so it probably exaggerates differences between layers. The slab's free faces can set its gap. The melt's height is fixed by an assumed volume for each oxide, which the added thickness mostly repeats.", "note": "This is one small glass. Its step scatters from glass to glass by 0.6 to 1.2 V, depending on the layer, so only the mean of many is a prediction. A state's shares are as the DFT code divides it among the atoms, and another division would give other shares.", "zero_of_the_shifts": "The blank only adds HfO₂ to HfO₂, which should shift nothing, yet its vacuum step lies 0.26 ± 0.05 V from that of the stack with no layer, for an unknown cause. So the zero of these shifts is unsure by about that much, and those from the blank were mostly more negative than the measured ones.", "threshold_shift_of_all_cells_V": {"mean": -1.185, "standard_error": 0.085, "cells": 127, "mean_from_the_stack_with_no_layer": -0.909}, "r2SCAN": {"vacuum_step_hafnia_less_silica_eV": -0.108, "slab_gap_eV": 3.661, "highest_filled_state_shares": {"Si": 0.0, "O": 0.95, "Hf": 0.03, "Sr": 0.02}, "lowest_empty_state_shares": {"Si": 0.25, "O": 0.65, "Hf": 0.01, "Sr": 0.09}, "threshold_shift_V": -1.675, "largest_force_left_eV_per_angstrom": 0.099, "dopants": {"Sr": {"effective_coordination_number": 5.57, "oxygen_bond_angstrom": 2.548, "share_of_its_oxygens_on_Si": 0.44, "share_of_its_oxygens_on_Hf": 0.7}}, "Si_O_Si_bridges": 42, "oxygens_on_one_Si": 12, "O_O_bonds": 0}, "structure_from_the_learned_potentials": {"cell_angstrom": [10.5, 10.5, 29.0], "elements": "Si Si Si O O Si O Si O O O O O Si O Si O Si O O O Si O O Si O O O O O Si Si Si O Si Si O Si O O O O Si O Si O O O O O Si Si O O O Si Si O O O Si O O Si O O O O O O O O O O Hf O Hf Hf Hf O O Hf O O O O O O Hf Hf O Hf Hf O O Hf Hf O O Hf Hf Hf O O O Hf O Hf O Hf Hf O O O O O Hf O O Hf O O O O O O O O O O Hf O O O O O Hf O O Hf O O O Hf Sr O Sr O O O Sr Sr O O Sr Sr O Sr O Sr", "tags": "0111111110000101010111011111001000110011111001111100000000010000100101112111222211211221122121221212212121112212111211221111212112112221212222211111111111111111", "positions_angstrom": [[6.223, 4.49, 6.414], [6.175, 4.342, 9.518], [8.292, 2.362, 9.791], [4.876, 4.757, 12.744], [1.562, 9.335, 13.624], [1.04, 5.54, 10.789], [0.892, 4.985, 9.277], [1.263, 10.458, 12.511], [10.428, 5.368, 11.884], [4.187, 0.811, 5.763], [7.568, 8.087, 5.865], [6.368, 3.982, 7.942], [7.666, 4.291, 5.666], [4.061, 7.824, 10.68], [9.73, 7.758, 7.346], [4.487, 3.507, 13.762], [4.166, 2.169, 7.957], [5.565, 10.452, 14.564], [9.373, 4.705, 7.6], [5.963, 8.932, 15.016], [2.684, 0.628, 12.024], [0.799, 9.622, 19.241], [4.89, 8.663, 6.218], [9.899, 9.344, 18.507], [4.268, 0.879, 11.968], [5.696, 8.16, 10.85], [7.901, 0.885, 10.413], [7.084, 3.298, 10.313], [3.679, 10.112, 8.057], [10.27, 10.38, 7.074], [7.648, 0.351, 8.846], [9.988, 9.17, 8.087], [6.169, 7.696, 6.674], [6.127, 0.39, 8.238], [5.929, 7.142, 9.561], [3.949, 5.088, 11.458], [9.416, 6.224, 5.316], [9.2, 7.764, 5.811], [9.667, 3.198, 9.896], [2.379, 4.708, 11.375], [3.828, 6.723, 11.83], [1.303, 7.149, 10.609], [1.434, 8.714, 10.215], [8.571, 9.499, 8.764], [10.389, 3.931, 8.613], [4.302, 6.932, 9.329], [8.271, 1.76, 8.247], [6.774, 5.83, 9.886], [3.02, 8.997, 10.49], [5.179, 10.38, 12.888], [9.216, 4.729, 5.97], [3.746, 9.859, 6.436], [6.428, 7.874, 8.297], [5.076, 3.48, 5.808], [2.205, 9.547, 5.896], [0.645, 10.102, 5.74], [0.906, 2.618, 6.071], [0.977, 9.071, 8.708], [0.717, 1.18, 5.268], [4.676, 4.416, 10.161], [3.995, 2.358, 6.337], [5.842, 6.102, 6.375], [2.51, 2.918, 5.945], [4.596, 0.791, 8.72], [4.614, 0.909, 10.344], [0.59, 2.769, 7.691], [10.373, 3.712, 5.394], [0.586, 9.62, 11.23], [10.183, 8.895, 5.045], [4.492, 2.327, 12.653], [6.83, 0.87, 15.011], [5.526, 3.42, 14.96], [9.689, 4.597, 22.133], [7.927, 0.618, 20.288], [2.679, 5.474, 15.732], [1.581, 5.908, 20.114], [0.94, 0.462, 22.426], [6.189, 8.371, 23.523], [2.685, 3.124, 23.525], [6.189, 9.845, 22.133], [3.971, 4.47, 17.031], [9.479, 1.897, 19.79], [6.188, 1.872, 21.94], [0.93, 2.973, 19.478], [6.026, 10.455, 17.838], [4.437, 1.828, 23.898], [0.938, 1.833, 23.898], [4.349, 0.609, 20.26], [6.114, 10.223, 19.713], [9.688, 3.126, 23.525], [2.69, 9.847, 22.139], [8.149, 4.86, 18.395], [6.185, 3.123, 23.524], [7.182, 5.56, 14.949], [0.939, 7.081, 23.898], [9.692, 8.375, 23.527], [2.774, 7.667, 19.897], [2.689, 1.875, 21.94], [3.012, 3.87, 14.33], [4.438, 0.461, 22.424], [4.436, 5.709, 22.418], [6.038, 6.947, 19.798], [6.192, 7.121, 21.936], [4.379, 5.885, 20.322], [7.934, 1.828, 23.896], [9.285, 7.73, 19.873], [1.761, 7.293, 16.158], [2.614, 1.713, 19.61], [7.939, 7.078, 23.892], [0.938, 5.714, 22.422], [5.822, 5.2, 16.267], [0.934, 4.275, 23.951], [3.303, 6.774, 18.235], [1.499, 4.82, 17.348], [3.798, 3.205, 19.414], [4.437, 4.269, 23.946], [0.516, 2.965, 17.286], [9.506, 6.588, 18.315], [9.694, 1.877, 21.941], [2.689, 8.373, 23.525], [9.443, 7.769, 15.48], [9.555, 1.664, 17.827], [7.911, 6.071, 20.272], [7.442, 8.543, 19.646], [7.937, 4.27, 23.947], [6.853, 3.728, 17.305], [9.691, 9.847, 22.138], [4.787, 8.523, 19.753], [9.473, 4.452, 16.928], [6.188, 4.594, 22.133], [2.856, 4.88, 18.911], [8.48, 3.525, 19.743], [4.44, 7.076, 23.892], [2.687, 7.124, 21.938], [9.699, 7.127, 21.939], [2.248, 1.679, 17.588], [7.937, 5.709, 22.42], [6.496, 6.259, 17.951], [2.685, 4.597, 22.136], [7.938, 0.459, 22.425], [4.441, 9.518, 23.95], [7.937, 9.519, 23.95], [0.941, 9.523, 23.955], [10.447, 6.424, 16.43], [4.014, 8.586, 16.708], [0.801, 0.491, 20.172], [6.003, 7.079, 13.54], [4.422, 6.447, 15.317], [4.165, 0.341, 15.34], [2.268, 9.431, 18.599], [8.102, 2.989, 15.298], [0.829, 3.462, 13.274], [0.791, 8.377, 20.307], [0.323, 2.444, 15.442], [7.98, 9.565, 16.548], [1.699, 0.468, 15.419], [0.36, 1.133, 13.036], [4.903, 2.072, 17.044], [0.749, 5.424, 14.792], [0.18, 7.406, 13.405]]}, "structure_after_r2SCAN": {"cell_angstrom": [10.5, 10.5, 29.0], "elements": "Si Si Si O O Si O Si O O O O O Si O Si O Si O O O Si O O Si O O O O O Si Si Si O Si Si O Si O O O O Si O Si O O O O O Si Si O O O Si Si O O O Si O O Si O O O O O O O O O O Hf O Hf Hf Hf O O Hf O O O O O O Hf Hf O Hf Hf O O Hf Hf O O Hf Hf Hf O O O Hf O Hf O Hf Hf O O O O O Hf O O Hf O O O O O O O O O O Hf O O O O O Hf O O Hf O O O Hf Sr O Sr O O O Sr Sr O O Sr Sr O Sr O Sr", "tags": "0111111110000101010111011111001000110011111001111100000000010000100101112111222211211221122121221212212121112212111211221111212112112221212222211111111111111111", "positions_angstrom": [[6.223, 4.49, 6.414], [6.166, 4.353, 9.524], [8.286, 2.361, 9.767], [4.586, 4.627, 12.86], [1.378, 9.191, 13.556], [0.995, 5.516, 10.777], [0.878, 4.989, 9.247], [1.021, 10.316, 12.465], [10.336, 5.372, 11.825], [4.187, 0.811, 5.763], [7.568, 8.087, 5.865], [6.368, 3.982, 7.942], [7.666, 4.291, 5.666], [4.016, 7.791, 10.679], [9.73, 7.758, 7.346], [3.939, 3.4, 13.779], [4.166, 2.169, 7.957], [4.952, 10.305, 14.593], [9.373, 4.705, 7.6], [5.32, 8.784, 15.065], [2.325, 0.573, 11.809], [0.028, 9.393, 19.243], [4.89, 8.663, 6.218], [9.115, 9.139, 18.522], [3.909, 0.823, 11.91], [5.641, 8.17, 10.843], [7.889, 0.896, 10.407], [7.103, 3.318, 10.301], [3.679, 10.112, 8.057], [10.27, 10.38, 7.074], [7.646, 0.344, 8.852], [9.988, 9.17, 8.087], [6.169, 7.696, 6.674], [6.127, 0.39, 8.238], [5.897, 7.159, 9.563], [3.858, 5.018, 11.473], [9.416, 6.224, 5.316], [9.2, 7.764, 5.811], [9.673, 3.173, 9.888], [2.304, 4.66, 11.32], [3.819, 6.656, 11.806], [1.328, 7.088, 10.55], [1.381, 8.656, 10.218], [8.571, 9.499, 8.764], [10.389, 3.931, 8.613], [4.279, 6.928, 9.304], [8.264, 1.75, 8.229], [6.753, 5.843, 9.867], [2.962, 8.958, 10.52], [4.707, 10.3, 12.896], [9.216, 4.729, 5.97], [3.746, 9.859, 6.436], [6.428, 7.874, 8.297], [5.076, 3.48, 5.808], [2.205, 9.547, 5.896], [0.645, 10.102, 5.74], [0.906, 2.618, 6.071], [0.977, 9.071, 8.708], [0.717, 1.18, 5.268], [4.689, 4.392, 10.212], [3.995, 2.358, 6.337], [5.842, 6.102, 6.375], [2.51, 2.918, 5.945], [4.596, 0.791, 8.72], [4.486, 0.89, 10.341], [0.59, 2.769, 7.691], [10.373, 3.712, 5.394], [0.382, 9.457, 11.182], [10.183, 8.895, 5.045], [4.009, 2.271, 12.621], [6.232, 0.69, 15.053], [4.849, 3.189, 15.058], [8.899, 4.353, 22.125], [7.146, 0.399, 20.265], [1.985, 5.305, 15.777], [0.771, 5.668, 20.116], [0.15, 0.218, 22.418], [5.398, 8.126, 23.514], [1.894, 2.88, 23.517], [5.398, 9.6, 22.125], [3.227, 4.233, 17.056], [8.716, 1.645, 19.773], [5.398, 1.628, 21.932], [0.193, 2.741, 19.449], [5.284, 10.188, 17.841], [3.646, 1.583, 23.89], [0.148, 1.588, 23.89], [3.574, 0.35, 20.247], [5.345, 9.968, 19.721], [8.898, 2.882, 23.517], [1.9, 9.603, 22.131], [7.427, 4.635, 18.423], [5.395, 2.878, 23.516], [6.582, 5.267, 15.157], [0.148, 6.836, 23.89], [8.901, 8.13, 23.519], [1.988, 7.426, 19.884], [1.899, 1.63, 21.931], [2.448, 3.848, 14.23], [3.648, 0.216, 22.416], [3.646, 5.464, 22.41], [5.268, 6.706, 19.82], [5.401, 6.876, 21.928], [3.57, 5.665, 20.292], [7.144, 1.583, 23.888], [8.514, 7.489, 19.868], [0.982, 7.107, 16.036], [1.865, 1.46, 19.617], [7.149, 6.833, 23.884], [0.148, 5.469, 22.414], [5.086, 4.952, 16.365], [0.144, 4.03, 23.943], [2.442, 6.534, 18.193], [0.749, 4.604, 17.324], [3.029, 2.964, 19.443], [3.647, 4.024, 23.938], [-0.207, 2.731, 17.274], [8.723, 6.406, 18.257], [8.904, 1.632, 21.933], [1.899, 8.128, 23.517], [8.744, 7.557, 15.349], [8.806, 1.427, 17.794], [7.156, 5.828, 20.265], [6.67, 8.302, 19.706], [7.146, 4.026, 23.939], [6.113, 3.484, 17.417], [8.901, 9.603, 22.13], [4.01, 8.268, 19.685], [8.758, 4.208, 16.961], [5.397, 4.35, 22.125], [2.052, 4.628, 18.942], [7.79, 3.305, 19.76], [3.65, 6.831, 23.883], [1.897, 6.88, 21.93], [8.909, 6.882, 21.931], [1.533, 1.444, 17.582], [7.147, 5.465, 22.412], [5.739, 6.038, 17.989], [1.895, 4.352, 22.128], [7.148, 0.214, 22.417], [3.65, 9.273, 23.942], [7.147, 9.275, 23.942], [0.15, 9.278, 23.947], [9.665, 6.179, 16.365], [3.408, 8.402, 16.775], [0.025, 0.26, 20.171], [5.674, 6.897, 13.759], [3.775, 6.259, 15.397], [3.54, 0.21, 15.323], [1.496, 9.21, 18.603], [7.411, 2.803, 15.367], [0.276, 3.303, 13.256], [0.011, 8.147, 20.303], [-0.346, 2.227, 15.416], [7.355, 9.473, 16.584], [1.045, 0.249, 15.42], [0.057, 0.915, 13.053], [4.176, 1.854, 17.118], [0.045, 5.162, 14.794], [-0.108, 7.303, 13.498]]}, "run_times": ["melt and quench of 2 cells with the learned potential PET-MAD, 64 runs (160 atoms): 2,060 to 5,392 s each on 4 vCPUs (AMD EPYC, Intel Xeon).", "r²SCAN relaxation, 127 runs (160 atoms): 83 to 706 s each on 16 vCPUs (AMD EPYC, Intel Xeon).", "HSE06 single point, 4 runs (160 atoms): 406 to 810 s each on 16 vCPUs (AMD EPYC, Intel Xeon)."]}